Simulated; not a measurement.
{"formula": "PuPd2PH", "space_group": "Cmcm", "property": "relaxed structure and formation energy", "method": {"name": "r²SCAN", "program": "dft", "known_error": "On compounds of Pa to Cm in our tests, with or without rVV10, it missed over 50 measured formation enthalpies by 0.07 to 0.08 eV per atom and 147 volumes by 2.2% on average."}, "notes": ["A learned potential took the relaxation's first steps, and DFT finished it. No distortion of lower symmetry was looked for, except any that an order of spins or orbitals brings, so the crystal may be unstable against one.", "The values with spin–orbit coupling rest on a further run, with no atom moved and the spins started along c. All the others leave it out. With Pa to Cm we haven't tested the coupling's effect on the formation energy against measurement, and it can differ much between functionals and between programs.", "The hull is built from a list of measured and predicted phases of these elements, in the same method. Most of those were relaxed by a learned potential and then loosely by DFT, which in a few left the potential's cell as it was.", "In our tests the cohesive energies of 22 transition metals missed by 0.4 eV per atom on average, and a compound carries its elements' errors in proportion.", "In our tests the cohesive energies of Th to Cm missed by up to 1 eV per atom.", "The density takes Pu's mass number as 244.", "The states at the Fermi level are averaged over about 0.1 eV.", "The formation energy leaves out zero-point energy, which matters with so much hydrogen.", "Our list of phases has no other structure of this formula, so none was compared.", "A partly filled 5f shell has several states in r²SCAN, and a calculation can end in one that is up to 0.1 eV per atom above the lowest, with another gap and another ranking of the magnetic orders. In our tests, r²SCAN's volumes for metals with moments on plutonium ran from 6% too small to 10% too large.", "The moments on plutonium are the spins alone, without the orbital moment, which opposes the spin and is usually as large or larger. The real moments on plutonium, and their order, may be quite different, and in many such metals they vanish. With five 5f electrons plutonium's real moment is about 1 μB at most, and with six it is zero, so a larger spin here doesn't mean a larger real moment.", "Plutonium has no stable isotope, so this crystal is radioactive.", "DFT can miss strong correlation in the 5f bands of plutonium, so the real states at the Fermi level may be quite different.", "r²SCAN can give a metal moments that are too large, or that the real one lacks, and can choose the wrong order."], "values": {"formation_energy_eV_per_atom": -0.747, "energy_above_hull_meV_per_atom": 42, "cohesive_energy_eV_per_atom": 4.18, "band_gap_eV": 0.0, "states_at_fermi_level_per_eV_per_atom": 0.68, "unenhanced_sommerfeld_coefficient_mJ_per_K2_per_mol_of_atoms": 1.59, "density_g_per_cm3": 10.77, "volume_Å3_per_atom": 15.07, "magnetic_order": "antiferromagnetic", "kind_of_order_is_decided_in_this_method": true, "net_moment_μB_per_formula_unit": 0.0, "formation_energy_with_spin_orbit_eV_per_atom": -0.735, "band_gap_with_spin_orbit_eV": 0.0, "states_at_fermi_level_with_spin_orbit_per_eV_per_atom": 0.56, "dimensions_of_bonding": 3, "is_polar": false, "nearest_neighbours_Å": {"Pd–H": 1.77, "Pd–P": 2.51, "Pu–H": 2.74}, "neighbours": {"Pu": "4 H at 2.74 Å, 3 P (1 at 2.96 and 2 at 3.00 Å) and 10 Pd (4 at 3.24, 4 at 3.28 and 2 at 3.29 Å)", "Pd": "1 H at 1.77 Å, 3 P (2 at 2.51 and 1 at 2.52 Å), 3 Pd (1 at 2.76 and 2 at 2.81 Å) and 5 Pu (2 at 3.24, 2 at 3.28 and 1 at 3.29 Å) [PdHP₃ tetrahedron, angles 100 to 115°]", "P": "6 Pd (4 at 2.51 and 2 at 2.52 Å) and 3 Pu (1 at 2.96 and 2 at 3.00 Å)", "H": "2 Pd at 1.77 Å (180° apart) and 4 Pu at 2.74 Å"}, "shortest_distances_of_other_pairs_Å": {"Pu–Pu": 3.81}, "lowest_mixture_of_other_formulas": [{"formula": "PuPdP", "space_group": "P6_3/mmc", "share_of_atoms": 0.36, "formation_energy_eV_per_atom": -1.195, "structure_is_by_analogy": true}, {"formula": "Pd3P", "space_group": "Pnma", "share_of_atoms": 0.32, "formation_energy_eV_per_atom": -0.509, "structure_is_from": "the Materials Project"}, {"formula": "PuH3", "space_group": "P6_3/mmc", "share_of_atoms": 0.267, "formation_energy_eV_per_atom": -0.592, "structure_is_from": "the Materials Project"}, {"formula": "PuPd3", "space_group": "Pm-3m", "share_of_atoms": 0.053, "formation_energy_eV_per_atom": -0.711}], "energy_above_that_mixture_meV_per_atom": 42}, "structure": {"cell": {"a": 3.937, "b": 10.442, "c": 7.332}, "sites": [["Pu", "4c", 0, 0.4498, 0.25], ["Pd", "8f", 0, 0.1641, 0.062], ["P", "4c", 0, 0.7336, 0.25], ["H", "4a", 0, 0, 0]], "relaxed_in": "r²SCAN", "before_relaxation": {"source": "a calculated one from the Alexandria database", "space_group": "Cmcm", "cell": {"a": 3.945, "b": 10.542, "c": 7.241}, "sites": [["Pu", "4c", 0, 0.4505, 0.25], ["Pd", "8f", 0, 0.1643, 0.0588], ["P", "4c", 0, 0.7338, 0.25], ["H", "4a", 0, 0, 0]]}}, "notes_on_the_results": {"notes": ["Through its 3 P and 4 H, Pu shares faces with 2 Pu, edges with 2 Pu and 10 Pd, and corners with 8 Pu and 6 Pd. Through its 3 P and 1 H, Pd shares edges with 5 Pu and 3 Pd, and corners with 3 Pu and 10 Pd (Pd–H/P–Pd 103 to 180°).", "The formation energy is relative to distorted δ-Pu (not its usual form, antiferromagnetic in r²SCAN, unlike the real metal), fcc Pd (ferromagnetic in r²SCAN, unlike the real metal; the moments lower that metal by about 10 meV per Pd atom), black P (measured enthalpies usually start from red P or else from white P, which lies higher) and H₂ molecules."]}, "run_times": {"relaxation_and_ground_state": ["The learned potential PET-OMat, first guess at the structure, which DFT may not use (10 atoms): 11 s on 4 vCPUs (AMD EPYC).", "r²SCAN single point, 5 runs (10 atoms, spin-polarised): from 60 s (72 k-points) to 2.5 min (288 k-points, light settings) on 4 vCPUs (Intel Xeon), summing to 8.8 min.", "r²SCAN single point, 11 runs (spin-polarised): from 38 s (20 atoms, 144 k-points, light settings) to 5.3 min (20 atoms, 300 k-points) on 16 vCPUs, summing to 19 min.", "r²SCAN relaxation, 4 runs (spin-polarised, 7 steps): from 2.1 min to 7.6 min (both of those: 20 atoms, 120 k-points) on 16 vCPUs (Intel Xeon), summing to 16 min.", "r²SCAN relaxation (20 atoms, 300 k-points, spin-polarised, 5 steps): 11 min on 32 vCPUs (Intel Xeon).", "r²SCAN single point with band energies (20 atoms, 300 k-points, bands at 162 k-points, spin-polarised): 2.1 min on 16 vCPUs (Intel Xeon).", "r²SCAN single point with density of states (20 atoms, 72 k-points, 576-point k-mesh for the density of states, spin-polarised): 75 s on 16 vCPUs (Intel Xeon).", "r²SCAN+SOC single point with density of states (20 atoms, 72 k-points, 576-point k-mesh for the density of states): 14 min on 16 vCPUs (Intel Xeon).", "Together these used 21 vCPU-hours."]}}